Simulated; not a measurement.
{"formula": "KNa4I5", "space_group": "Immm", "property": "relaxed structure and formation energy", "method": {"name": "r²SCAN+rVV10", "program": "our DFT code"}, "notes": ["A learned potential took the relaxation's first steps, and DFT finished it. No distortion of lower symmetry was looked for, except any that an order of spins or orbitals brings, so the crystal may be unstable against one.", "The values with spin–orbit coupling rest on a further run, with no atom moved. All the others leave it out. In our tests on six compounds, our DFT code and VASP differed by 0.01 eV per atom on average in the coupling's effect on the formation energy.", "The hull is built from a list of measured and predicted phases of these elements, in the same method. Most of those were relaxed by a learned potential and then loosely by DFT, which in a few left the potential's cell as it was.", "A label such as Na1 counts that element's sites, in the structure's order.", "The formation energy is relative to bcc K, bcc Na and solid I₂.", "Our list of phases has no other structure of this formula, so none was compared.", "The gap of a halide in r²SCAN+rVV10 is typically 25 to 35% too narrow, by our tests.", "With spin–orbit coupling a gap in r²SCAN+rVV10 is usually too narrow, so it needn't be nearer the real one than the gap without."], "structure": {"cell": {"a": 4.584, "b": 6.582, "c": 23.106}, "sites": [["K", "2a", 0, 0, 0], ["Na", "4i", 0, 0, 0.2046], ["Na", "4i", 0, 0, 0.3982], ["I", "2d", 0.5, 0, 0.5], ["I", "4j", 0.5, 0, 0.1098], ["I", "4j", 0.5, 0, 0.3013]], "relaxed_in": "r²SCAN+rVV10", "before_relaxation": {"source": "a calculated one from the Alexandria database", "space_group": "Immm", "cell": {"a": 4.665, "b": 6.721, "c": 23.616}, "sites": [["K", "2a", 0, 0, 0], ["Na", "4i", 0, 0, 0.2041], ["Na", "4i", 0, 0, 0.3977], ["I", "2d", 0.5, 0, 0.5], ["I", "4j", 0.5, 0, 0.11], ["I", "4j", 0.5, 0, 0.3012]]}}, "values": {"formation_energy_eV_per_atom": -1.503, "energy_above_hull_meV_per_atom": 13, "cohesive_energy_eV_per_atom": 2.78, "band_gap_eV": 4.35, "gap_is_direct": true, "least_direct_gap_eV": 4.35, "density_g_per_cm3": 3.65, "volume_Å3_per_atom": 34.85, "magnetic_order": "none", "formation_energy_with_spin_orbit_eV_per_atom": -1.489, "band_gap_with_spin_orbit_eV": 4.03, "least_direct_gap_with_spin_orbit_eV": 4.03, "dimensions_of_bonding": 3, "is_polar": false, "nearest_neighbours_Å": {"Na–I": 3.17, "K–I": 3.29}, "neighbours": {"K": "6 I (2 at 3.29 and 4 at 3.42 Å) [KI₆ octahedron, angles 84 to 96°]", "Na1": "6 I (2 at 3.17, 2 at 3.20 and 2 at 3.29 Å) [NaI₆ octahedron]", "Na2": "6 I (2 at 3.20, 2 at 3.28 and 2 at 3.30 Å) [NaI₆ octahedron]", "I1": "4 Na at 3.28 Å and 2 K at 3.29 Å", "I2": "4 Na (2 at 3.17 and 2 at 3.30 Å) and 2 K at 3.42 Å", "I3": "6 Na (4 at 3.20 and 2 at 3.29 Å)"}, "lowest_mixture_of_other_formulas": [{"formula": "NaI", "space_group": "Fm-3m", "share_of_atoms": 0.8, "formation_energy_eV_per_atom": -1.472, "structure_is_from": "the Materials Project"}, {"formula": "KI", "space_group": "Fm-3m", "share_of_atoms": 0.2, "formation_energy_eV_per_atom": -1.693, "structure_is_from": "the Materials Project"}], "energy_above_that_mixture_meV_per_atom": 13}, "notes_on_the_results": {"notes": ["Through its 6 I, Na1 shares edges with 11 Na, and corners with 4 Na (Na–I–Na 175 to 180°). Through its 6 I, Na2 shares edges with 8 Na, and corners with 6 Na (Na–I–Na 174 to 180°). That count leaves out K.", "The relaxed crystal is itself among the listed phases, one from Alexandria.", "No moments survive from a start with parallel spins.", "The band gap is direct, at Γ."], "on_the_method": {"known_error": "On compounds with a large volume per atom in our tests, it missed measured formation enthalpies by 0.06 eV per atom and volumes by 1.7% on average. Its competing phases and elements may have used any of our builds. Put on one zero, their energies agreed within 0.13 meV per atom in nine of ten, but about one magnetic run in fifty ended in another state."}}, "run_times": {"relaxation_and_ground_state": ["The learned potential PET-MAD, first guess at the structure, which DFT may not use (10 atoms): 11 s on 4 vCPUs (AMD EPYC).", "Our DFT code, r²SCAN+rVV10 single point, 3 runs (10 atoms): from 6 s (15 k-points) to 18 s (120 k-points) on 4 vCPUs (Intel Xeon), summing to 40 s.", "Our DFT code, r²SCAN+rVV10 relaxation (10 atoms, 25 k-points, 5 steps): 25 s on 4 vCPUs (Intel Xeon).", "Our DFT code, r²SCAN+rVV10 single point with band energies (10 atoms, 25 k-points, bands at 59 k-points): 10 s on 16 vCPUs (Intel Xeon).", "Our DFT code, r²SCAN+rVV10 single point with band energies (10 atoms, 25 k-points, bands at 4 k-points): 14 s on 4 vCPUs (Intel Xeon).", "Our DFT code, r²SCAN+rVV10+SOC single point with band energies, 2 runs (10 atoms, 15 k-points): 9 s (bands at 7 k-points) and 11 s (with a search for the band edges over many further k-points) on 16 vCPUs (Intel Xeon).", "Together these used 14 vCPU-minutes."]}}